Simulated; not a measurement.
{"formula": "KCu7S4", "space_group": "P1", "property": "spin–orbit splittings at the band edges", "method": {"name": "r²SCAN with spin–orbit coupling", "program": "dft", "known_error": "In our tests on 11 semiconductors with no atom heavier than tellurium, r²SCAN's split-off energies were typically 5% under the measured ones (in Carrier and Wei, arXiv:cond-mat/0403409), while its gaps are usually too narrow, and its spin splittings have had only one test against measurement (Sakano et al., arXiv:1205.3005)."}, "notes": ["The bands, and so the gap, were made self-consistent with spin–orbit coupling, with no atom moved.", "Coordinates of k are in the reciprocal axes of the conventional cell.", "The remaining notes are on the crystal's structure and ground state.", "r²SCAN puts Cu's and Ag's filled d levels too high, so such a compound's gap is typically 0.6 to 1.1 eV too narrow, and can close."], "caution": "Some of these results are doubtful; see the notes after them.", "structure": {"cell": {"a": 3.857, "b": 7.337, "c": 7.327, "alpha": 85.09, "beta": 75.29, "gamma": 76.65}, "sites": [["K", "1a", 0, 0, 0], ["Cu", "1a", 0.3147, 0.4423, 0.0702], ["Cu", "1a", 0.2604, 0.928, 0.4939], ["Cu", "1a", 0.4451, 0.5897, 0.6234], ["Cu", "1a", 0.7191, 0.3784, 0.3155], ["Cu", "1a", 0.8452, 0.5816, 0.8636], ["Cu", "1a", 1.0092, 0.6569, 0.3751], ["Cu", "1a", 0.9993, 0.3208, 0.6039], ["S", "1a", 0.2808, 0.1945, 0.319], ["S", "1a", 0.4023, 0.321, 0.7891], ["S", "1a", 0.5675, 0.6652, 0.172], ["S", "1a", 0.7419, 0.8253, 0.6443]], "relaxed_in": "r²SCAN", "starting_structure": "a calculated one from the Materials Project"}, "values": {"r²SCAN_gap_without_the_coupling_eV": 0.7, "r²SCAN_gap_with_the_coupling_eV": 0.69, "valence_top_at": "near k = (0, 0.04, 0)", "conduction_bottom_at": "Γ", "valence_spin_splitting_meV": 10, "valence_spin_splitting_coefficient_α_eV_Å": 0.2, "conduction_spin_splitting_meV": 0, "conduction_spin_splitting_coefficient_α_eV_Å": "under 0.05"}, "ground_state": {"method": "r²SCAN", "program": "dft", "energy_above_hull_meV_per_atom": 27, "magnetic_order": "none"}, "notes_on_the_results": {"notes": ["r²SCAN's gap with the coupling, 0.69 eV, is well under HSE06's with spin–orbit coupling, 1.45, which can make the spin splittings many times too large.", "Without the coupling, neither edge is a threefold level that lies clear of the other bands, so no split-off energy is given.", "Spins at the valence edge: the band's two branches lie 9.8 meV apart. The edge lies 0.037 Å⁻¹ from Γ, where time reversal makes them meet, and 1.2 meV higher than the band there. Near Γ they part by 2αk, with a linear coefficient α of 0.20 eV Å roughly along [1 3 −3] and next to nothing across it. The edge's offset is partly in a direction with less splitting, and parts the levels only as 0.026 Å⁻¹ would at the largest α. The spins keep mostly to one axis, roughly along [3 −3 −2]. Their component along it makes up 99% of their squared length, with each direction of k weighted by its splitting squared. Rashba's pattern makes up 43% of the spins' squared length, with the same weights.", "Spins at the conduction edge: the band's two branches lie within 1 meV of each other. Near Γ they have no splitting that is linear in k, or one with a coefficient under 0.05 eV Å. The fit gives about 0.040, which is too small to be resolved here."]}, "run_times": {"this_property": ["r²SCAN+SOC single point with band energies (12 atoms, 84 k-points, with a search for the band edges over many further k-points): 80 s on 16 vCPUs (Intel Xeon)."]}}